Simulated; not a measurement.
{"material": "amorphous SiO₂/largely crystalline HfO₂ with an oxide layer of 75% P and 25% Ba", "family": "dipole layers between amorphous silica and largely crystalline hafnia", "design": {"dopant": "P", "codopant": "Ba", "share": 25}, "added_cations_1e14_per_cm2": {"Ba": 1.81, "P": 5.44}, "method": "Learned potentials made this structure. NEP89 quenched the two films, and PET-MAD relaxed them, and then, with every mass set to 25 u, melted the middle of the stack at 5000 K, held it at 3200 K for 4.5 ps, cooled it to 1400 K in 9 ps and then to 100 K, and relaxed it. r²SCAN at 500 eV (PAW, Γ point, dipole correction) then relaxed it for up to 12 steps, towards 0.12 eV/Å. Atoms tagged 0 stayed where the potentials put them, and those tagged 2 moved as one body. The undoped stacks' and crystalline oxides' values were calculated beforehand in the DFT code, with the same PAW files. A threshold shift is the vacuum step of a blank, which is the same stack with a layer of HfO₂, less this stack's. In trials with P alone, no chain of bonds joined the silica to the hafnia in 3 of 16 cells. The shift of such a cell is that of two separate faces with the oxide between them, and not of a bonded gate stack.", "check_against_measurements": "This method missed its check: for six elements, differences between mean shifts were 0.32 V off, where 0.25 was allowed and predicting no change gives 0.44. That supports a large change's direction, and not its size. The other quantities are unchecked. No measured shift was compared for Ba. No measured shift was compared for P.", "limits": "There is no silicon channel, gate metal or fixed charge, and the layer was put at the interface by hand. The potentials have no explicit long-range electrostatics. PET-MAD's energies favour large dipoles more than r²SCAN's do, so it probably exaggerates differences between layers. The slab's free faces can set its gap. The melt's height is fixed by an assumed volume for each oxide, which the added thickness mostly repeats.", "note": "This is one small glass. Its step scatters from glass to glass by 0.6 to 1.2 V, depending on the layer, so only the mean of many is a prediction. A state's shares are as the DFT code divides it among the atoms, and another division would give other shares.", "zero_of_the_shifts": "The blank only adds HfO₂ to HfO₂, which should shift nothing, yet its vacuum step lies 0.26 ± 0.05 V from that of the stack with no layer, for an unknown cause. So the zero of these shifts is unsure by about that much, and those from the blank were mostly more negative than the measured ones.", "threshold_shift_of_all_cells_V": {"mean": -0.817, "standard_error": 0.097, "cells": 127, "mean_from_the_stack_with_no_layer": -0.553}, "r2SCAN": {"vacuum_step_hafnia_less_silica_eV": 0.18, "slab_gap_eV": 4.128, "highest_filled_state_shares": {"Si": 0.0, "O": 0.95, "Hf": 0.04, "P": 0.0, "Ba": 0.0}, "lowest_empty_state_shares": {"Si": 0.28, "O": 0.71, "Hf": 0.0, "P": 0.0, "Ba": 0.01}, "threshold_shift_V": -1.796, "largest_force_left_eV_per_angstrom": 0.106, "dopants": {"Ba": {"effective_coordination_number": 5.72, "oxygen_bond_angstrom": 2.719, "share_of_its_oxygens_on_Si": 0.17, "share_of_its_oxygens_on_Hf": 0.58}, "P": {"effective_coordination_number": 3.9, "oxygen_bond_angstrom": 1.537, "share_of_its_oxygens_on_Si": 0.0, "share_of_its_oxygens_on_Hf": 0.78}}, "Si_O_Si_bridges": 48, "oxygens_on_one_Si": 0, "O_O_bonds": 0}, "structure_from_the_learned_potentials": {"cell_angstrom": [10.5, 10.5, 30.0], "elements": "Si O Si O O O O O O Si O O O O Si Si O Si O Si O O O O Si O Si Si O O Si O O Si Si Si O O O Si O Si O O O Si Si Si Si O O O O O O O O O O O Si Si O O Si O O Si O O O O Hf O O O O O O O O O O O Hf Hf Hf O Hf O O O O O Hf Hf O O Hf O Hf O O O Hf O O O O Hf Hf O O Hf O O O O Hf Hf O O Hf Hf O O Hf O O Hf O O O Hf Hf O O O Hf O Hf O Hf O O O P P O O O O O O O P O O O P O P P Ba O O O Ba O", "tags": "1110101011001010111000011000011000001001101011011110011011100010000111001111212221121112122211122121222212112221222121112112111221111221122122221111111111111111111111111", "positions_angstrom": [[5.209, 9.524, 11.36], [10.155, 1.096, 10.124], [2.519, 8.882, 11.351], [9.895, 1.526, 6.075], [6.04, 2.76, 12.207], [2.95, 8.216, 5.353], [3.956, 8.827, 12.132], [3.954, 6.67, 8.778], [8.565, 2.255, 12.087], [9.738, 1.202, 11.706], [7.539, 0.433, 5.307], [5.524, 9.154, 5.278], [1.506, 7.638, 11.619], [8.316, 4.594, 7.719], [8.003, 9.284, 11.373], [4.426, 3.384, 8.601], [3.393, 2.02, 12.459], [7.232, 4.521, 8.894], [1.924, 2.183, 10.386], [0.412, 2.685, 6.618], [1.203, 8.597, 7.264], [1.874, 0.763, 8.242], [1.94, 2.366, 6.202], [7.47, 5.913, 9.729], [8.337, 6.114, 11.097], [10.326, 4.081, 6.053], [7.068, 9.426, 5.748], [8.041, 10.284, 8.348], [0.317, 2.795, 8.247], [5.385, 8.651, 9.985], [1.989, 1.454, 11.84], [9.375, 7.399, 7.298], [2.1, 6.208, 6.847], [9.219, 7.242, 5.681], [4.06, 9.236, 6.008], [2.875, 1.327, 7.052], [0.545, 1.697, 12.547], [3.12, 4.274, 8.272], [8.546, 5.795, 5.356], [7.46, 3.353, 11.622], [6.606, 9.53, 12.194], [1.636, 7.568, 6.074], [8.198, 7.687, 11.515], [5.764, 4.244, 8.248], [7.476, 3.34, 9.996], [4.724, 2.122, 11.476], [8.265, 1.59, 6.184], [4.151, 8.258, 9.0], [0.631, 6.88, 10.453], [4.498, 3.033, 10.174], [7.786, 9.94, 9.902], [0.289, 7.352, 5.148], [3.415, 0.221, 6.009], [9.952, 5.92, 11.007], [2.832, 8.842, 9.754], [9.588, 9.929, 8.012], [7.799, 4.896, 12.076], [4.944, 0.584, 11.003], [9.134, 10.212, 12.123], [7.849, 1.303, 7.762], [10.303, 8.498, 8.062], [2.657, 5.803, 8.322], [1.527, 5.987, 9.462], [7.112, 9.356, 7.38], [8.732, 4.411, 6.175], [4.313, 8.902, 7.559], [8.168, 8.371, 5.147], [0.915, 1.668, 9.227], [1.935, 10.333, 11.711], [10.438, 8.089, 9.613], [4.19, 2.051, 7.698], [7.878, 3.098, 5.682], [4.278, 9.991, 19.442], [2.23, 6.722, 18.949], [0.773, 6.113, 21.233], [6.257, 6.213, 18.911], [0.746, 4.288, 24.852], [4.192, 8.415, 20.933], [4.247, 4.288, 24.852], [0.747, 9.537, 24.853], [9.499, 1.879, 22.843], [4.31, 0.832, 21.145], [9.377, 5.229, 19.35], [7.747, 9.536, 24.852], [5.284, 5.683, 17.12], [7.484, 4.684, 19.508], [6.013, 7.418, 20.653], [4.248, 9.537, 24.852], [0.414, 9.382, 18.763], [5.998, 9.854, 23.033], [5.996, 1.881, 22.843], [9.498, 9.854, 23.032], [6.232, 0.626, 19.119], [2.341, 9.352, 19.508], [2.233, 7.637, 20.78], [2.496, 8.386, 24.423], [4.244, 7.097, 24.79], [0.405, 8.518, 20.677], [9.498, 3.137, 24.425], [4.338, 5.815, 21.02], [4.248, 5.722, 23.322], [7.749, 4.287, 24.853], [7.75, 7.095, 24.793], [4.249, 1.847, 24.8], [9.56, 1.637, 20.684], [2.497, 4.606, 23.034], [3.243, 1.306, 18.896], [5.17, 9.8, 15.068], [9.498, 4.601, 23.03], [5.998, 3.136, 24.426], [9.498, 8.386, 24.424], [7.758, 0.674, 21.32], [0.747, 7.095, 24.797], [4.249, 0.475, 23.327], [2.492, 7.132, 22.839], [5.848, 8.7, 19.136], [0.748, 1.846, 24.798], [4.077, 4.871, 18.646], [7.72, 9.49, 18.775], [9.486, 7.038, 20.588], [2.499, 1.884, 22.845], [9.085, 10.298, 17.043], [10.466, 4.018, 18.047], [2.497, 3.138, 24.427], [0.548, 2.859, 19.753], [0.826, 0.747, 21.239], [2.332, 1.893, 20.508], [5.999, 4.604, 23.035], [5.998, 7.13, 22.841], [6.224, 1.763, 20.701], [7.792, 8.384, 20.653], [7.618, 5.874, 21.173], [7.98, 2.894, 20.22], [7.749, 0.472, 23.325], [0.747, 5.724, 23.323], [4.087, 4.248, 16.091], [8.926, 4.456, 16.696], [7.747, 1.845, 24.795], [0.749, 0.474, 23.326], [9.329, 8.069, 18.711], [7.75, 5.721, 23.323], [9.501, 7.129, 22.841], [5.997, 8.387, 24.423], [2.498, 9.858, 23.036], [2.004, 4.528, 14.631], [6.687, 3.943, 17.676], [1.624, 6.811, 17.541], [7.505, 4.065, 16.297], [5.577, 3.762, 20.294], [3.101, 3.73, 20.64], [10.32, 1.195, 15.36], [1.32, 8.244, 17.181], [9.62, 2.204, 17.589], [6.756, 5.318, 15.749], [1.808, 3.758, 17.048], [2.583, 4.607, 15.971], [7.348, 2.837, 15.459], [6.798, 9.325, 16.861], [9.386, 0.104, 19.48], [5.331, 9.091, 16.399], [0.926, 0.503, 17.534], [4.24, 4.553, 20.102], [10.102, 0.954, 16.821], [3.107, 1.326, 16.274], [4.28, 9.739, 17.353], [5.092, 7.555, 16.418], [0.425, 5.924, 17.39], [7.652, 0.432, 14.757], [2.718, 6.157, 16.566]]}, "structure_after_r2SCAN": {"cell_angstrom": [10.5, 10.5, 30.0], "elements": "Si O Si O O O O O O Si O O O O Si Si O Si O Si O O O O Si O Si Si O O Si O O Si Si Si O O O Si O Si O O O Si Si Si Si O O O O O O O O O O O Si Si O O Si O O Si O O O O Hf O O O O O O O O O O O Hf Hf Hf O Hf O O O O O Hf Hf O O Hf O Hf O O O Hf O O O O Hf Hf O O Hf O O O O Hf Hf O O Hf Hf O O Hf O O Hf O O O Hf Hf O O O Hf O Hf O Hf O O O P P O O O O O O O P O O O P O P P Ba O O O Ba O", "tags": "1110101011001010111000011000011000001001101011011110011011100010000111001111212221121112122211122121222212112221222121112112111221111221122122221111111111111111111111111", "positions_angstrom": [[5.206, 9.512, 11.341], [10.179, 1.107, 10.158], [2.527, 8.864, 11.35], [9.895, 1.526, 6.075], [6.068, 2.719, 12.186], [2.95, 8.216, 5.353], [3.971, 8.79, 12.107], [3.954, 6.67, 8.778], [8.597, 2.287, 12.061], [9.761, 1.207, 11.754], [7.539, 0.433, 5.307], [5.524, 9.154, 5.278], [1.51, 7.627, 11.611], [8.316, 4.594, 7.719], [8.01, 9.304, 11.386], [4.426, 3.384, 8.601], [3.407, 2.052, 12.437], [7.229, 4.533, 8.894], [1.947, 2.183, 10.373], [0.412, 2.685, 6.618], [1.203, 8.597, 7.264], [1.874, 0.763, 8.242], [1.94, 2.366, 6.202], [7.457, 5.927, 9.719], [8.323, 6.13, 11.094], [10.326, 4.081, 6.053], [7.068, 9.426, 5.748], [8.041, 10.284, 8.348], [0.317, 2.795, 8.247], [5.398, 8.649, 9.965], [2.018, 1.442, 11.82], [9.375, 7.399, 7.298], [2.1, 6.208, 6.847], [9.219, 7.242, 5.681], [4.06, 9.236, 6.008], [2.875, 1.327, 7.052], [0.596, 1.691, 12.566], [3.12, 4.274, 8.272], [8.546, 5.795, 5.356], [7.482, 3.362, 11.604], [6.594, 9.549, 12.185], [1.636, 7.568, 6.074], [8.184, 7.703, 11.501], [5.764, 4.244, 8.248], [7.478, 3.346, 9.981], [4.732, 2.116, 11.455], [8.265, 1.59, 6.184], [4.153, 8.255, 9.0], [0.627, 6.874, 10.454], [4.515, 3.04, 10.169], [7.783, 9.951, 9.902], [0.289, 7.352, 5.148], [3.415, 0.221, 6.009], [9.932, 5.922, 10.978], [2.838, 8.837, 9.75], [9.588, 9.929, 8.012], [7.771, 4.907, 12.058], [4.927, 0.574, 10.983], [9.145, 10.221, 12.116], [7.849, 1.303, 7.762], [10.303, 8.498, 8.062], [2.657, 5.803, 8.322], [1.52, 5.984, 9.452], [7.112, 9.356, 7.38], [8.732, 4.411, 6.175], [4.313, 8.902, 7.559], [8.168, 8.371, 5.147], [0.916, 1.669, 9.236], [1.964, 10.328, 11.688], [10.446, 8.089, 9.606], [4.19, 2.051, 7.698], [7.878, 3.098, 5.682], [3.28, 10.612, 19.167], [1.043, 7.339, 18.655], [-0.22, 6.787, 20.978], [5.218, 6.822, 18.566], [-0.269, 4.952, 24.571], [3.175, 9.046, 20.643], [3.232, 4.952, 24.571], [-0.268, 10.201, 24.572], [8.484, 2.542, 22.562], [3.293, 1.472, 20.872], [8.464, 5.888, 19.189], [6.732, 10.2, 24.571], [4.131, 6.312, 16.85], [6.523, 5.33, 19.084], [5.0, 8.022, 20.368], [3.234, 10.2, 24.571], [-0.605, 10.046, 18.444], [4.983, 10.518, 22.752], [4.981, 2.544, 22.562], [8.484, 10.517, 22.751], [5.204, 1.254, 18.872], [1.341, 9.979, 19.172], [1.205, 8.29, 20.491], [1.482, 9.05, 24.142], [3.229, 7.76, 24.509], [-0.607, 9.183, 20.365], [8.483, 3.801, 24.144], [3.312, 6.464, 20.736], [3.233, 6.385, 23.041], [6.735, 4.951, 24.572], [6.735, 7.759, 24.512], [3.234, 2.51, 24.519], [8.538, 2.294, 20.421], [1.482, 5.269, 22.753], [2.279, 1.959, 18.639], [4.297, 10.404, 14.775], [8.484, 5.265, 22.749], [4.983, 3.8, 24.145], [8.484, 9.049, 24.143], [6.747, 1.354, 21.028], [-0.267, 7.759, 24.516], [3.234, 1.138, 23.046], [1.477, 7.796, 22.558], [4.843, 9.31, 18.862], [-0.266, 2.51, 24.517], [2.959, 5.536, 18.396], [6.714, 10.121, 18.575], [8.482, 7.674, 20.326], [1.484, 2.548, 22.564], [8.271, 10.916, 16.737], [9.476, 4.629, 17.839], [1.483, 3.802, 24.146], [-0.449, 3.49, 19.456], [-0.191, 1.397, 20.947], [1.356, 2.511, 20.259], [4.984, 5.268, 22.754], [4.984, 7.793, 22.56], [5.211, 2.442, 20.41], [6.766, 9.032, 20.398], [6.593, 6.5, 20.834], [6.969, 3.525, 19.815], [6.734, 1.135, 23.044], [-0.268, 6.387, 23.042], [2.974, 4.902, 15.705], [7.484, 5.016, 17.091], [6.733, 2.509, 24.514], [-0.266, 1.138, 23.045], [8.299, 8.727, 18.442], [6.735, 6.384, 23.042], [8.486, 7.793, 22.56], [4.983, 9.05, 24.142], [1.484, 10.521, 22.754], [0.838, 5.301, 14.329], [5.23, 4.395, 17.432], [0.497, 7.432, 17.229], [6.245, 4.548, 16.238], [4.579, 4.444, 20.001], [2.12, 4.344, 20.403], [9.48, 1.654, 14.932], [0.216, 8.858, 16.844], [8.83, 2.889, 17.031], [5.673, 5.824, 15.567], [0.764, 4.394, 16.723], [1.474, 5.279, 15.644], [6.409, 3.358, 15.368], [5.855, 9.954, 16.625], [8.381, 0.807, 19.161], [4.395, 9.723, 16.125], [0.072, 1.137, 17.2], [3.226, 5.193, 19.836], [9.292, 1.551, 16.417], [2.288, 2.08, 16.091], [3.347, 10.399, 17.053], [4.111, 8.199, 16.134], [-0.677, 6.514, 16.998], [6.842, 0.896, 14.562], [1.663, 6.804, 16.303]]}, "run_times": ["melt and quench of 2 cells with the learned potential PET-MAD, 64 runs (169 atoms): 2,009 to 7,471 s each on 4 vCPUs (AMD EPYC, Intel Xeon).", "r²SCAN relaxation, 128 runs (169 atoms): 152 to 1,384 s each on 16 vCPUs (AMD EPYC, Intel Xeon).", "HSE06 single point, 4 runs (169 atoms): 619 to 763 s each on 16 vCPUs (AMD EPYC)."]}